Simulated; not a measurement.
{"formula": "CaLa2Ni", "space_group": "Cmcm", "property": "plasma frequency and Fermi velocity", "method": {"name": "r²SCAN", "program": "The DFT code and BoltzTraP2 26.3.1", "known_error": "In our tests on 28 metals, its plasma frequencies missed the measured ones by 13% in the median and were mostly too high, most of all in the magnets Fe and FeSn, at 1.7 and 2.6 times the measured."}, "notes": ["BoltzTraP2 interpolated the bands from 1020 irreducible k-points. The sums over the Fermi surface are at 300 K, without spin–orbit coupling. The plasma frequency is Drude's, unscreened. All electrons are taken to have one mean free path λ, which isn't calculated. Correlations that make electrons heavier are left out."], "values": {"plasma_frequency_eV": 2.71, "rms_fermi_velocity_1e5_m_per_s": 3.33, "resistivity_times_mean_free_path_1e-16_ohm_m2": 23.4, "lowest_plasma_frequency_eV": 2.09, "highest_plasma_frequency_eV": 3.35, "resistivity_times_mean_free_path_along_best_axis_1e-16_ohm_m2": 15.7, "resistivity_times_mean_free_path_along_worst_axis_1e-16_ohm_m2": 36.6}, "structure": {"cell": {"a": 5.011, "b": 12.492, "c": 7.732}, "sites": [["Ca", "4c", 0, 0.0362, 0.25], ["La", "8f", 0, 0.3396, 0.0355], ["Ni", "4c", 0, 0.7946, 0.25]], "relaxed_in": "r²SCAN", "starting_structure": "a calculated one from the Alexandria database"}, "ground_state": {"method": "r²SCAN", "program": "dft", "energy_above_hull_meV_per_atom": 60, "magnetic_order": "none"}, "notes_on_the_results": {"notes": ["The plasma frequency is 3.35 eV along c, 2.55 along a and 2.09 along b, with a root mean square of 2.71. On their own k-mesh, these sums have 0.77 states per eV and atom at the Fermi level.", "The resistivity times λ is 15.7 × 10⁻¹⁶ Ω m² along c, 27.2 along a and 36.6 along b, with a harmonic mean of 23.4."]}, "run_times": {"this_property": ["r²SCAN single point with band energies (8 atoms, 192 k-points, bands at 60 k-points): 27 s on 4 vCPUs (AMD EPYC).", "r²SCAN single point with band energies, 6 runs (8 atoms, 192 k-points): from 9 s (bands at 172 k-points) to 32 s (bands at 1,020 k-points) on 16 vCPUs (AMD EPYC), summing to 1.9 min.", "BoltzTraP2, band interpolation and Boltzmann transport, 4 runs (8 atoms, 7 bands): from 2 s (60 irreducible k-points) to 5 s (1,020 irreducible k-points) on 4 vCPUs (AMD EPYC), summing to 12 s.", "Together these used 33 vCPU-minutes."]}}